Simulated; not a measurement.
{"formula": "CoPa2SnO8", "space_group": "Cmmm", "property": "band gap", "method": {"name": "HSE06, without phonons or spin–orbit coupling, but for the values that name the coupling", "program": "dft", "known_error": "In our tests on 44 magnetic insulators of 3d metals, HSE06 missed the measured gap, mostly an edge of absorption, by 0.7 eV on average, and was usually too wide."}, "notes": ["Whether the gap is direct is judged in the zone of the magnetic cell, which is twice as large as the crystal's primitive cell and folds its bands.", "Excitations within a partly filled d shell can absorb light far below this gap.", "That is with the moments along c, and is only an estimate, since a magnet's band edges may be other states in the two methods.", "The remaining notes are on the crystal's structure and ground state.", "Few compounds of Pa have been made, so a missing competing phase is likelier than usual.", "r²SCAN+U can choose the wrong magnetic order, or give one to a crystal that really has none."], "structure": {"cell": {"a": 6.729, "b": 6.856, "c": 7.045}, "sites": [["Co", "2a", 0, 0, 0], ["Pa", "4l", 0, 0.5, 0.2465], ["Sn", "2d", 0, 0, 0.5], ["O", "4g", 0.3017, 0, 0], ["O", "4h", 0.3038, 0, 0.5], ["O", "8n", 0, 0.1909, 0.2681]], "relaxed_in": "r²SCAN+U (U = 2.3 eV on Co)", "starting_structure": "a calculated one from the Alexandria database"}, "values": {"band_gap_eV": 4.22, "gap_type": "indirect", "least_direct_gap_eV": 4.3, "band_gap_with_spin_orbit_eV": 4.08, "sizes_of_the_largest_moments_within_atomic_spheres_μB": {"Co": 2.62}}, "ground_state": {"method": "r²SCAN+U", "program": "dft", "energy_above_hull_meV_per_atom": 66, "band_gap_eV": 3.18, "band_gap_with_spin_orbit_eV": 3.04, "magnetic_order": "antiferromagnetic"}, "notes_on_the_results": {"notes": ["The gap with spin–orbit coupling is HSE06's, less the 0.14 eV that the coupling takes from the gap in r²SCAN+U on this structure."]}, "run_times": {"this_property": ["HSE06 single point with band energies (24 atoms, 16 k-points, bands at 3 k-points, spin-polarised): 5.5 min on 16 vCPUs (Intel Xeon)."]}}